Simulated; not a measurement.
{"material": "P6₃/m Ti₃Se₄(11-20) on P6₃/mmc AuSn(10-10)", "family": "joints between two conductors", "design": {"substrate": "AuSn", "film": "Ti3Se4", "fit": 1}, "method": "One abrupt interface between two stoichiometric slabs in vacuum, at 0 K, with the film strained to the substrate. Indices are on the axes of each space group's standard setting. Each crystal was relaxed beforehand in r²SCAN+rVV10 in VASP. The learned potential PET-MAD ranked its faces and endings, and with D3 chose the arrangement, and but for magnetic metals and some other magnets set the film's thinning and inner displacements and each slab's far face, which DFT holds as they are. r²SCAN+rVV10 in our DFT code (PAW, 480 eV, dipole correction) relaxed up to 6 Å on each side of the interface, and the same atoms of each slab alone, for up to three pairs of endings. The values are those of the pair with the highest work of separation less the cost of its two cuts, which is the potential's less what the bare slabs gain in DFT.", "check_against_measurements": {"summary": "The works were compared with published values for 30 pairs. The 6 pairs of solid elements, whose values rest on estimated surface energies, were 0.27 J/m² off (root mean square), but the 24 of a metal on a carbide, nitride or boride, mostly measured as liquid drops and then raised by 28% (the median by which the solid metals' calculated surface energies exceed their liquids' measured surface tensions), were 1.3 J/m² too high on average, and their differences hardly beat predicting none (1.15 against 1.26 J/m²). The work functions of 41 faces, nearly all of elements, were 0.31 eV off, and 0.11 eV too low on average. Works between other compounds, and the distance, are unchecked. About a fifth of the library was added after this comparison: most of its magnets, ordered alloys and semimetals, every crystal of over 24 atoms, and those with Pr, Nd or a noble gas.", "properties": {"work of separation": {"bar": "missed, with an error in a change of 1.18 J/m², against a bar of 0.45 and 1.44 for predicting no change", "least_change_taken_as_resolved": "1.45 J/m²"}, "contact potential": {"bar": "missed, with an error in a change of 0.41 eV, against a bar of 0.30 and 0.82 for predicting no change", "least_change_taken_as_resolved": "0.45 eV"}}}, "warnings": ["Nothing tests how far the two crystals would react in time, or whether this interface could be grown. Other faces, endings or oxygen contents can give very different values."], "caution": "Some of these results are doubtful; see the notes after them.", "substrate": {"formula": "AuSn", "space_group": "P6_3/mmc", "lattice_lengths_A": [4.334, 4.334, 5.586], "face": "(10-10)", "cells_in_the_ending": 1, "outer_planes_before_relaxing": "Sn, Au₂ at 1.3 Å, Sn at 2.5 Å", "on_the_relaxed_bare_face": "each element's outermost atom lies at a depth of 0.0 Å for Sn and 1.2 Å for Au", "bare_work_function_eV": 4.36}, "film": {"formula": "Ti3Se4", "space_group": "P6_3/m", "lattice_lengths_A": [9.857, 9.857, 3.568], "face": "(11-20)", "cells_in_the_ending": 1, "outer_planes_before_relaxing": "Se, Ti at 0.8 Å, TiSe at 1.2 Å, TiSe₂ at 1.9 Å (the cut goes through a plane of Se₂, and leaves it partly filled, with Se)", "on_the_relaxed_bare_face": "each element's outermost atom lies at a depth of 0.0 Å for Se and 1.1 Å for Ti", "note": "The lattice lengths are the unstrained crystal's, and the bare levels the strained film's.", "bare_work_function_eV": 4.48}, "fit": "2 cells of Ti₃Se₄(11-20) on 5 of AuSn(10-10), with [0001] along [1-21-3], in 121.0 Å² and 164 atoms; the film is strained by +2.3% and −2.9% in the plane and +0.2% along its normal", "values": {"work_of_separation_J_per_m2": 0.7, "shortest_distance_across_A": 2.68, "contact_potential_eV": 0.12}, "standard_errors": {}, "definitions": {"work_of_separation_J_per_m2": "The energy to part the interface into two relaxed slabs, with the film still strained.", "shortest_distance_across_A": "The shortest distance between an atom of the substrate and one of the film.", "contact_potential_eV": "The film's work function less the substrate's, on the bare faces that join."}, "search": ["the learned potential PET-MAD, with D3's dispersion, relaxed 32 placings, and has a work of separation of 0.75 J/m² for this one", "AuSn ends, before relaxing and in one cell of its face, in Sn, Au₂ at 1.3 Å, Sn at 2.5 Å", "Ti₃Se₄ ends, before relaxing and in one cell of its face, in Se, Ti at 0.8 Å, TiSe at 1.2 Å, TiSe₂ at 1.9 Å (the cut goes through a plane of Se₂, and leaves it partly filled, with Se)"], "other_endings": [], "bonding": "shortest distance across 2.68 Å (Se–Au, the film's atom first); contacts within 1.17 times their covalent radii and 0.7 Å of both atoms' shortest: Se–Au 0.8 per nm² at 2.68 Å, Ti–Au 3.3 per nm² at 2.70–3.20 Å, Ti–Sn 4.1 per nm² at 2.77–3.16 Å, Se–Sn 0.8 per nm² at 2.83 Å", "structure": {"cell_A": [[4.334, 5.586, 0.0], [-13.003, 11.171, 0.0], [0.0, 0.0, 43.2]], "symbols": "Sn Au Au Sn Sn Au Au Sn Sn Au Au Sn Sn Au Au Sn Sn Au Au Sn Sn Au Au Sn Sn Au Au Sn Sn Au Au Sn Sn Au Au Sn Sn Au Au Sn Sn Au Au Sn Sn Au Au Sn Sn Au Au Sn Sn Au Au Sn Sn Au Au Sn Sn Au Au Sn Sn Au Au Sn Sn Au Au Sn Sn Au Au Sn Sn Au Au Sn Se Ti Ti Se Se Ti Se Se Ti Se Se Ti Ti Se Se Ti Ti Se Se Ti Se Se Ti Se Se Ti Ti Se Se Ti Ti Se Se Ti Se Se Ti Se Se Ti Ti Se Se Ti Ti Se Se Ti Se Se Ti Se Se Ti Ti Se Se Ti Ti Se Se Ti Se Se Ti Se Se Ti Ti Se Se Ti Ti Se Se Ti Se Se Ti Se Se Ti Ti Se", "substrate_atoms": 80, "positions_from_the_learned_potential_A": [[-8.65, 12.57, 6.96], [-6.48, 11.16, 8.11], [-6.48, 13.97, 8.1], [-8.65, 9.77, 9.21], [-6.5, 12.57, 10.59], [-8.67, 11.17, 11.75], [-8.67, 13.96, 11.75], [-10.84, 9.77, 13.0], [-8.67, 12.57, 14.26], [-6.48, 11.14, 15.5], [-6.5, 13.92, 15.48], [-8.66, 9.72, 16.66], [-6.34, 12.41, 18.02], [-8.58, 11.17, 19.11], [-8.48, 13.97, 18.88], [-10.87, 9.76, 20.25], [-4.31, 6.98, 6.96], [-2.15, 5.58, 8.11], [-2.15, 8.39, 8.1], [-4.32, 4.19, 9.21], [-2.17, 6.98, 10.59], [-4.33, 5.59, 11.75], [-4.33, 8.38, 11.75], [-2.17, 9.77, 13.0], [-4.33, 6.98, 14.26], [-2.13, 5.57, 15.55], [-2.17, 8.34, 15.49], [-4.35, 4.23, 16.63], [-2.16, 6.78, 18.12], [-4.46, 5.57, 19.4], [-4.35, 8.3, 19.12], [-2.2, 9.63, 20.42], [-4.31, 12.57, 6.96], [-6.48, 5.58, 8.11], [-6.48, 8.39, 8.1], [-4.32, 9.77, 9.21], [-6.5, 6.98, 10.59], [-4.33, 11.17, 11.75], [-8.67, 8.38, 11.75], [-6.5, 9.77, 13.0], [-4.33, 12.57, 14.26], [-2.2, 11.16, 15.52], [-6.49, 8.35, 15.48], [-4.31, 9.72, 16.72], [-6.53, 6.96, 18.04], [-4.26, 11.14, 19.37], [-8.61, 8.36, 19.22], [-6.5, 9.77, 20.46], [0.02, 1.4, 6.96], [-10.82, 11.16, 8.11], [-10.82, 13.97, 8.1], [-8.65, 15.36, 9.21], [-10.84, 12.57, 10.59], [-13.0, 11.17, 11.75], [0.0, 2.79, 11.75], [2.17, 4.19, 13.0], [0.0, 1.4, 14.26], [-10.79, 11.16, 15.43], [2.07, 2.8, 15.49], [-8.67, 15.38, 16.51], [-10.72, 12.59, 17.91], [0.02, 0.16, 18.82], [-11.69, 12.09, 21.37], [-9.79, 14.25, 21.22], [0.02, 6.98, 6.96], [2.18, 5.58, 8.11], [-2.15, 2.8, 8.1], [0.02, 4.19, 9.21], [2.17, 6.98, 10.59], [0.0, 5.59, 11.75], [0.0, 8.38, 11.75], [-2.17, 4.19, 13.0], [0.0, 6.98, 14.26], [2.13, 5.59, 15.43], [-2.13, 2.8, 15.48], [0.02, 4.22, 16.92], [1.9, 6.9, 17.92], [1.84, 4.79, 19.73], [-0.12, 8.41, 18.9], [-0.15, 2.83, 19.62], [-2.7, 8.59, 36.24], [-5.0, 8.16, 35.13], [-2.78, 6.39, 34.73], [-8.59, 13.87, 34.92], [-5.38, 10.7, 35.13], [-6.86, 12.41, 34.02], [-0.3, 6.7, 34.22], [-4.15, 7.47, 32.92], [-9.82, 12.59, 33.09], [1.1, 3.24, 32.97], [-7.91, 10.99, 32.33], [-1.67, 7.77, 32.32], [0.96, 5.63, 32.01], [-1.49, 5.37, 31.24], [-9.04, 14.22, 31.22], [1.5, 2.82, 30.47], [-8.96, 11.82, 30.09], [-2.47, 8.52, 29.98], [1.41, 5.17, 29.49], [-0.57, 6.94, 29.34], [-6.64, 12.22, 29.23], [-10.4, 12.95, 28.27], [-3.46, 7.07, 28.15], [-5.44, 8.83, 28.01], [-1.57, 5.48, 27.52], [-8.07, 13.35, 27.41], [-5.53, 11.2, 27.02], [-7.98, 10.95, 26.31], [-2.57, 8.64, 26.27], [-5.0, 8.36, 25.52], [-2.45, 6.28, 25.17], [-8.97, 14.13, 25.09], [-5.1, 10.73, 24.53], [-7.09, 12.5, 24.43], [-0.06, 6.62, 24.41], [-3.85, 7.34, 23.27], [-10.06, 12.64, 23.44], [1.03, 3.42, 23.44], [-8.19, 11.14, 22.64], [-1.43, 7.69, 22.61], [0.98, 5.6, 22.23], [-1.48, 5.43, 21.24], [-4.87, 5.8, 36.24], [-2.83, 10.96, 35.13], [-0.61, 9.19, 34.73], [-10.76, 11.08, 34.92], [-7.54, 7.91, 35.13], [-9.03, 9.62, 34.02], [-2.47, 3.91, 34.22], [-1.98, 10.26, 32.92], [-7.65, 15.39, 33.09], [3.26, 6.03, 32.97], [-5.74, 13.78, 32.33], [-3.83, 4.98, 32.32], [-1.21, 2.83, 32.01], [0.67, 8.16, 31.24], [-11.21, 11.42, 31.22], [3.67, 5.61, 30.47], [-6.8, 14.62, 30.09], [-4.64, 5.73, 29.98], [-0.76, 2.38, 29.49], [-2.74, 4.15, 29.34], [-8.8, 9.43, 29.23], [-8.23, 15.75, 28.27], [-1.3, 9.86, 28.15], [-3.28, 11.62, 28.01], [0.6, 8.27, 27.52], [-10.24, 10.56, 27.41], [-7.69, 8.41, 27.02], [-5.8, 13.74, 26.31], [-4.73, 5.85, 26.27], [-2.84, 11.18, 25.53], [-0.29, 9.04, 25.17], [-11.22, 11.25, 25.12], [-7.27, 7.95, 24.53], [-9.26, 9.72, 24.43], [-2.23, 3.84, 24.48], [-1.66, 10.17, 23.35], [-7.85, 15.46, 23.26], [3.29, 6.1, 23.08], [-5.95, 13.87, 22.64], [-3.56, 4.86, 22.63], [-1.17, 2.95, 22.35], [0.84, 8.1, 21.38]], "relaxed_positions_A": [[-8.65, 12.57, 6.96], [-6.48, 11.16, 8.11], [-6.48, 13.97, 8.1], [-8.65, 9.77, 9.21], [-6.5, 12.57, 10.59], [-8.67, 11.17, 11.75], [-8.67, 13.96, 11.75], [-10.84, 9.77, 13.0], [-8.67, 12.57, 14.26], [-6.5, 11.14, 15.46], [-6.5, 13.91, 15.51], [-8.64, 9.69, 16.67], [-6.4, 12.36, 18.03], [-8.66, 11.12, 19.11], [-8.53, 13.95, 18.88], [-10.93, 9.68, 20.32], [-4.31, 6.98, 6.96], [-2.15, 5.58, 8.11], [-2.15, 8.39, 8.1], [-4.32, 4.19, 9.21], [-2.17, 6.98, 10.59], [-4.33, 5.59, 11.75], [-4.33, 8.38, 11.75], [-2.17, 9.77, 13.0], [-4.33, 6.98, 14.26], [-2.1, 5.56, 15.53], [-2.17, 8.34, 15.51], [-4.35, 4.29, 16.72], [-2.22, 6.8, 18.07], [-4.44, 5.56, 19.5], [-4.4, 8.3, 19.14], [-2.22, 9.6, 20.42], [-4.31, 12.57, 6.96], [-6.48, 5.58, 8.11], [-6.48, 8.39, 8.1], [-4.32, 9.77, 9.21], [-6.5, 6.98, 10.59], [-4.33, 11.17, 11.75], [-8.67, 8.38, 11.75], [-6.5, 9.77, 13.0], [-4.33, 12.57, 14.26], [-2.21, 11.15, 15.52], [-6.49, 8.35, 15.45], [-4.33, 9.71, 16.74], [-6.53, 6.95, 18.03], [-4.25, 11.12, 19.32], [-8.68, 8.33, 19.21], [-6.53, 9.76, 20.41], [0.02, 1.4, 6.96], [-10.82, 11.16, 8.11], [-10.82, 13.97, 8.1], [-8.65, 15.36, 9.21], [-10.84, 12.57, 10.59], [-13.0, 11.17, 11.75], [0.0, 2.79, 11.75], [2.17, 4.19, 13.0], [0.0, 1.4, 14.26], [-10.77, 11.14, 15.44], [2.06, 2.8, 15.48], [-8.69, 15.39, 16.5], [-10.77, 12.56, 17.9], [0.02, 0.07, 18.85], [-11.56, 12.12, 21.27], [-9.84, 14.4, 21.25], [0.02, 6.98, 6.96], [2.18, 5.58, 8.11], [-2.15, 2.8, 8.1], [0.02, 4.19, 9.21], [2.17, 6.98, 10.59], [0.0, 5.59, 11.75], [0.0, 8.38, 11.75], [-2.17, 4.19, 13.0], [0.0, 6.98, 14.26], [2.12, 5.6, 15.42], [-2.14, 2.81, 15.5], [0.05, 4.22, 16.99], [1.91, 6.93, 17.9], [1.71, 4.8, 19.64], [-0.16, 8.37, 18.92], [-0.21, 2.75, 19.61], [-2.68, 8.63, 36.3], [-4.97, 8.2, 35.19], [-2.75, 6.43, 34.79], [-8.57, 13.91, 34.98], [-5.35, 10.74, 35.19], [-6.84, 12.44, 34.08], [-0.28, 6.73, 34.28], [-4.12, 7.5, 32.98], [-9.79, 12.63, 33.16], [1.12, 3.27, 33.03], [-7.88, 11.02, 32.39], [-1.64, 7.8, 32.38], [0.99, 5.66, 32.07], [-1.47, 5.41, 31.31], [-9.02, 14.25, 31.28], [1.52, 2.85, 30.53], [-8.94, 11.86, 30.15], [-2.45, 8.56, 30.04], [1.43, 5.21, 29.55], [-0.55, 6.98, 29.4], [-6.61, 12.25, 29.29], [-10.38, 12.99, 28.33], [-3.44, 7.1, 28.21], [-5.42, 8.87, 28.07], [-1.54, 5.51, 27.58], [-8.05, 13.39, 27.47], [-5.54, 11.26, 27.1], [-7.95, 10.99, 26.36], [-2.53, 8.67, 26.34], [-4.93, 8.36, 25.58], [-2.43, 6.34, 25.25], [-8.92, 14.16, 25.09], [-5.06, 10.77, 24.63], [-7.05, 12.52, 24.49], [-0.06, 6.71, 24.43], [-3.8, 7.38, 23.33], [-10.06, 12.7, 23.43], [1.05, 3.49, 23.45], [-8.19, 11.21, 22.67], [-1.4, 7.69, 22.54], [0.97, 5.72, 22.3], [-1.4, 5.45, 21.23], [-4.84, 5.84, 36.3], [-2.81, 10.99, 35.19], [-0.58, 9.22, 34.79], [-10.74, 11.12, 34.98], [-7.52, 7.95, 35.19], [-9.01, 9.65, 34.08], [-2.45, 3.94, 34.28], [-1.95, 10.29, 32.98], [-7.63, 15.42, 33.16], [3.29, 6.06, 33.03], [-5.72, 13.82, 32.39], [-3.81, 5.01, 32.38], [-1.18, 2.87, 32.07], [0.7, 8.2, 31.31], [-11.18, 11.46, 31.28], [3.69, 5.65, 30.53], [-6.77, 14.65, 30.15], [-4.62, 5.77, 30.04], [-0.74, 2.41, 29.55], [-2.72, 4.18, 29.4], [-8.78, 9.46, 29.29], [-8.21, 15.78, 28.33], [-1.27, 9.9, 28.21], [-3.25, 11.66, 28.07], [0.63, 8.31, 27.58], [-10.22, 10.59, 27.47], [-7.7, 8.47, 27.1], [-5.79, 13.78, 26.36], [-4.69, 5.87, 26.34], [-2.76, 11.18, 25.59], [-0.28, 9.11, 25.25], [-11.19, 11.28, 25.11], [-7.23, 7.98, 24.63], [-9.22, 9.74, 24.47], [-2.26, 3.92, 24.44], [-1.59, 10.2, 23.39], [-7.81, 15.49, 23.22], [3.33, 6.16, 23.0], [-5.89, 13.87, 22.67], [-3.53, 4.96, 22.51], [-1.14, 3.02, 22.38], [0.87, 8.16, 21.38]], "largest_force_eV_per_A": 0.06}, "notes_on_the_results": {"warnings": ["The joined cell has rearranged, moving an atom of Au in AuSn by 3.1 Å, and another search could end elsewhere."]}, "run_times": ["structure search with the learned potential PET-MAD and D3 (164 atoms): 383 s on 16 vCPUs (AMD EPYC).", "r²SCAN+rVV10 relaxation of a slab in our DFT code, 3 runs (80 to 164 atoms): 80 to 813 s each on 16 vCPUs (Intel Xeon).", "r²SCAN+rVV10 single point of a slab in our DFT code (164 atoms): 213 s on 60 vCPUs (Intel Xeon).", "r²SCAN+rVV10 single point of a slab in our DFT code, 2 runs (80 to 84 atoms): 120 to 263 s each on 16 vCPUs (Intel Xeon)."]}